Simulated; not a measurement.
{"formula": "MgCoSn3", "space_group": "C2/m", "property": "Mössbauer parameters", "of": {"nucleus": "119Sn"}, "method": {"name": "r²SCAN", "program": "dft", "known_error": "In our tests its isomer shifts missed 27 measured ones by 0.12 mm/s on average, and its splittings were typically a quarter off, and too large for tin(II)."}, "notes": ["The parameters are for atoms at rest. Velocities are for the γ ray of 23.87 keV. The splitting has the sign of eQVzz, for the excited level's tabulated quadrupole moment Q of −132 mb (Stone, IAEA, INDC(NDS)-0833, 2021). A site's number counts its element's sites in the structure's order.", "The isomer shift is against CaSnO₃ or SnO₂, from the density at the nucleus by a straight line that is fitted to the measured shifts of 27 sites. How well it ranks similar crystals hasn't been tested.", "Spin–orbit coupling is left out, which can move the gradients at and beside Sn. In our tests it moved some heavy elements' by next to nothing, and Bi's in Bi₂Se₃ by over half.", "The remaining notes are on the crystal's structure and ground state.", "r²SCAN puts the magnetic metals Cr, Fe and Co too low in energy beside many of their compounds, so one that has been made can seem unstable, most of all where that element is among its competing phases. r²SCAN puts grey tin, the reference for Sn, about 0.1 eV per atom too far below white tin, the metal (against the real difference in Mehl et al., arXiv:2010.07168). So a metal's formation energy can be about 0.1 eV too high for each Sn atom, as our fit to measured intermetallics also finds, with a wide scatter. That changes its energy above the hull only where elemental Sn is a competing phase."], "values": {"sites": {"Sn1": {"isomer_shift_mm_per_s": 2.31, "quadrupole_splitting_mm_per_s": 1.67, "Vzz_1e21_V_per_m2": -19.6, "asymmetry": 0.4, "Vzz_axis": "at 17° to its shortest bond (to Co)"}, "Sn2": {"isomer_shift_mm_per_s": 2.17, "quadrupole_splitting_mm_per_s": -1.27, "Vzz_1e21_V_per_m2": 14.3, "asymmetry": 0.67, "Vzz_axis": "at 86° to its shortest bond (to Co)"}}, "mean_isomer_shift_mm_per_s": 2.22}, "structure": {"cell": {"a": 9.769, "b": 8.355, "c": 6.635, "beta": 126.62}, "sites": [["Mg", "4i", 0.056, 0, 0.252], ["Co", "4i", 0.2673, 0, 0.1215], ["Sn", "4i", 0.4162, 0, 0.6387], ["Sn", "8j", 0.2071, 0.2006, 0.7564]], "relaxed_in": "r²SCAN", "starting_structure": "a calculated one from the Alexandria database"}, "ground_state": {"method": "r²SCAN", "program": "dft", "energy_above_hull_meV_per_atom": 162, "magnetic_order": "none"}, "notes_on_the_results": {"notes": ["By Löwdin's projections, Sn1's valence shell holds 1.58 s and 2.66 p electrons, of which the p orbital along the axis of Vzz holds 1.06 electrons, and the two across it 0.80 each on average; Sn2's valence shell holds 1.57 s and 2.82 p electrons, of which the p orbital along the axis of Vzz holds 0.88 electrons, and the two across it 0.97 each on average. These counts move charge from anions to cations, so they compare only between sites with like neighbours, and to about 0.03 electron. In our tests such counts followed large changes of a gradient, but not always those of about 10%. In a few test crystals an s electron was worth about +3.6 mm/s of shift, and a p electron −0.4."]}, "run_times": {"this_property": ["r²SCAN single point with electric field gradients, 2 runs (10 atoms): 41 s (900 k-points) and 97 s (1,872 k-points) on 16 vCPUs (Intel Xeon).", "r²SCAN single point (10 atoms, 448 k-points): 17 s on 16 vCPUs (AMD EPYC).", "Together these used 41 vCPU-minutes."]}}